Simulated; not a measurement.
{"formula": "Cu3TaTeSe2S", "space_group": "Cm", "property": "band gap", "method": {"name": "HSE06, without phonons or spin–orbit coupling, but for the values that name the coupling", "program": "dft", "known_error": "In our tests on nine compounds of Cu with an early transition metal, HSE06 was usually too wide, by 0.3 eV on average, and in two such oxides of Ag it was within 0.25."}, "notes": ["The change that spin–orbit coupling makes to the gap is from HSE06 made self-consistent with it.", "Coordinates of k are in the reciprocal axes of the conventional cell."], "values": {"band_gap_eV": 2.2, "gap_type": "indirect", "valence_top_at": "zone-boundary point k = (1, 0, −0.5)", "conduction_bottom_at": "zone-boundary point k = (0.5, 0.5, 0)", "least_direct_gap_eV": 2.81, "least_direct_gap_at": "zone-boundary point k = (0.5, 0.5, 0)", "band_gap_with_spin_orbit_eV": 2.12, "least_direct_gap_with_spin_orbit_eV": 2.79}, "structure": {"cell": {"a": 8.033, "b": 8.074, "c": 5.712, "beta": 92.48}, "sites": [["Cu", "2a", 0, 0, 0], ["Cu", "4b", 0.2443, 0.2432, 0.4933], ["Ta", "2a", 0.992, 0, 0.4983], ["Te", "2a", 0.7204, 0, 0.2189], ["Se", "4b", 0.4995, 0.2533, 0.7441], ["S", "2a", 0.2235, 0, 0.2729]], "relaxed_in": "r²SCAN", "starting_structure": "a calculated one from the Materials Project"}, "ground_state": {"method": "r²SCAN", "program": "dft", "energy_above_hull_meV_per_atom": 0, "band_gap_eV": 1.6, "band_gap_with_spin_orbit_eV": 1.54, "magnetic_order": "none"}, "run_times": {"this_property": ["HSE06 single point with band energies, 2 runs (8 atoms): 17 s (3×3×3 k-mesh, bands at 2 k-points) and 31 s (48 k-points, bands at 7 k-points) on 16 vCPUs (AMD EPYC).", "HSE06+SOC single point with band energies (8 atoms, 3×3×3 k-mesh, bands at 2 k-points): 2.9 min on 16 vCPUs (AMD EPYC).", "Together these used 59 vCPU-minutes."]}}